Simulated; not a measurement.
{"formula": "AgCuZrSe3", "space_group": "Cmcm", "property": "electric field gradients and quadrupole couplings", "method": {"name": "r²SCAN", "program": "dft", "known_error": "In our tests on 74 crystals, 83 quadrupole couplings of various elements lay typically 10% from the measured ones, and within 25% four times in five, though small ones can be far off."}, "notes": ["The gradients are for atoms at rest. Vzz is the tensor's principal value of largest size. A coupling is the size of eQVzz/h, for the isotope's tabulated quadrupole moment Q (Stone, IAEA, INDC(NDS)-0833, 2021). A site's number counts its element's sites in the structure's order.", "The remaining notes are on the crystal's structure and ground state.", "r²SCAN puts Cu's and Ag's filled d levels too high, so such a compound's gap is typically 0.6 to 1.1 eV too narrow, and can close."], "caution": "Some of these results are doubtful; see the notes after them.", "structure": {"cell": {"a": 3.8, "b": 12.958, "c": 10.187}, "sites": [["Ag", "4c", 0, 0.2264, 0.25], ["Cu", "4c", 0, 0.532, 0.25], ["Zr", "4a", 0, 0, 0], ["Se", "4c", 0, 0.911, 0.25], ["Se", "8f", 0, 0.36, 0.5585]], "relaxed_in": "r²SCAN", "starting_structure": "a calculated one from the Open Quantum Materials Database"}, "values": {"sites": {"Ag": {"Vzz_1e21_V_per_m2": -1.84, "asymmetry": 0.87}, "Cu": {"Vzz_1e21_V_per_m2": -0.46, "asymmetry": 0.78, "Vzz_axis": "along b", "isotope": "63Cu", "quadrupole_coupling_size_MHz": 2.46, "highest_NQR_line_MHz": 1.35}, "Zr": {"Vzz_1e21_V_per_m2": 4.15, "asymmetry": 0.22, "isotope": "91Zr", "quadrupole_coupling_size_MHz": 17.7, "highest_NQR_line_MHz": 5.25}, "Se1": {"Vzz_1e21_V_per_m2": 4.73, "asymmetry": 0.96}, "Se2": {"Vzz_1e21_V_per_m2": 7.74, "asymmetry": 0.2}}}, "ground_state": {"method": "r²SCAN", "program": "dft", "energy_above_hull_meV_per_atom": 47, "magnetic_order": "none"}, "notes_on_the_results": {"notes": ["By Löwdin's projections, Cu's d orbitals hold 9.75 electrons, and dxy + dx²−y² − (dxz + dyz)/2 − dz² is −0.01, with z along the axis of Vzz. These counts move charge from anions to cations, so they compare only between sites with like neighbours, and to about 0.03 electron. A positive imbalance makes Vzz more positive, but uneven p orbitals, which aren't counted, often outweigh it.", "Where the asymmetry is near 1, Vzz's sign and axis say little."]}, "run_times": {"this_property": ["r²SCAN single point with electric field gradients (12 atoms, 160 k-points): 34 s on 4 vCPUs (Intel Xeon).", "r²SCAN single point (12 atoms, 160 k-points): 34 s on 4 vCPUs (AMD EPYC).", "Together these used 4.5 vCPU-minutes."]}}